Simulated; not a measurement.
{"formula": "TaCoPd", "space_group": "C2/m", "property": "electric field gradients and quadrupole couplings", "method": {"name": "r²SCAN", "program": "our DFT code", "known_error": "In our tests on 74 crystals, none a known magnet or with a U, 83 quadrupole couplings lay typically 10% from the measured ones, but small ones can be far off, and in four salts with nearly degenerate d orbitals Fe's Mössbauer splittings were mostly 1.6 to 3 times too large."}, "notes": ["The gradients are for atoms at rest. Vzz is the tensor's principal value of largest size. A coupling is the size of eQVzz/h, for the isotope's tabulated quadrupole moment Q (Stone, IAEA, INDC(NDS)-0833, 2021).", "Spin–orbit coupling is left out, which can move the gradients at and beside Ta. In our tests it moved some heavy elements' by next to nothing, and Bi's in Bi₂Se₃ by over half.", "The gradient at Pd is what is left of large parts that cancel. In our repeats of gradients over 0.3 × 10²¹ V/m² that passed our other checks, our DFT code's and VASP's sizes differed by over a quarter at 3 of 36 sites of Pd and 12 of 55 of Pt.", "The gradients are those of the magnetic state, whose order, uneven filling of the orbitals or slight distortion can give a site a gradient or an asymmetry that the structure's symmetry forbids. Where it makes a site's atoms differ, the largest is given. An NQR line leaves out the hyperfine field of that order, which would split it.", "The remaining notes are on the crystal's structure and ground state.", "r²SCAN puts the magnetic metals Cr, Fe and Co too low in energy beside many of their compounds, so one that has been made can seem unstable, most of all where that element is among its competing phases.", "r²SCAN can give a metal moments that are too large, or that the real one lacks, and can choose the wrong order."], "caution": "Some of these results are doubtful; see the notes after them.", "values": {"sites": {"Ta": {"Vzz_1e21_V_per_m2": 7.34, "asymmetry": 0.29, "isotope": "181Ta", "quadrupole_coupling_size_MHz": 563, "highest_NQR_line_MHz": 120}, "Co": {"Vzz_1e21_V_per_m2": -0.57, "asymmetry": 0.22, "Vzz_axis": "at 40° to its shortest bond (to Co)", "isotope": "59Co", "quadrupole_coupling_size_MHz": 5.76, "highest_NQR_line_MHz": 1.23}, "Pd": {"Vzz_1e21_V_per_m2": -3.6, "asymmetry": 0.48, "isotope": "105Pd", "quadrupole_coupling_size_MHz": 57.4, "highest_NQR_line_MHz": 16.5}}}, "structure": {"cell": {"a": 9.029, "b": 3.138, "c": 6.559, "beta": 110.17}, "sites": [["Ta", "4i", 0.0133, 0, 0.2417], ["Co", "4i", 0.3394, 0, 0.9537], ["Pd", "4i", 0.3306, 0, 0.3916]], "relaxed_in": "r²SCAN", "starting_structure": "a calculated one from the Alexandria database"}, "ground_state": {"method": "r²SCAN", "program": "our DFT code", "energy_above_hull_meV_per_atom": 28, "magnetic_order": "antiferromagnetic"}, "notes_on_the_results": {"notes": ["By Löwdin's projections, Co's d orbitals hold 7.74 electrons, and dxy + dx²−y² − (dxz + dyz)/2 − dz² is +0.03, with z along the axis of Vzz. These counts move charge from anions to cations, so they compare only between sites with like neighbours, and to about 0.03 electron. A positive imbalance makes Vzz more positive, but uneven p orbitals, which aren't counted, often outweigh it.", "At Ta and Pd, a coarser mesh of k-points may change the gradient by up to a quarter, or by 0.04 × 10²¹ V/m² where it is small."]}, "run_times": {"this_property": ["Our DFT code, r²SCAN single point with electric field gradients, 2 runs (12 atoms, spin-polarised): 42 s (1,080 k-points) and 48 s (480 k-points) on 16 vCPUs.", "Our DFT code, r²SCAN single point (12 atoms, 480 k-points, spin-polarised): 33 s on 16 vCPUs (AMD EPYC).", "Together these used 33 vCPU-minutes."]}}